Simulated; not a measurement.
{"step": "CCCHCHCCO* → CCHCHCC* + CO*", "face": "Mo(111)", "about": "Part of a network of reactions for the thermal atomic layer deposition of Mo on itself. The slab was cut from the crystal at rev-vdW-DF2's lattice (a = 3.149 Å), and is 9.7 Å thick, with its lowest 50% of atoms held. In rev-vdW-DF2 its surface energy is 8% above that of the lowest face that was tried, (110). In rev-vdW-DF2's tests of this slab with Cl, CO and an adatom, a finer k-mesh than the energies' moved an energy of adsorption by up to 0.03 eV (1.5%), a wider cell (where the site was the same) by 0.010 eV (0.6%), and more held layers by 0.06 eV (3.7%), where the percentages are of those energies' mean size.", "method": "Plane-wave PAW DFT in our DFT code. rev-vdW-DF2 made the structures and vibrations, from starts that learned potentials proposed, and r²SCAN+rVV10, optB88-vdW and RPBE are single points on those structures. optB88-vdW is close kin to rev-vdW-DF2, so their agreement shows little, and RPBE has no dispersion, so it binds large fragments too weakly. A star marks what is adsorbed. Each fragment is alone in its cell on a clean face, where a film that grows is crowded and rough. Energies are electronic, with no zero-point energy unless they say so. The slab is Mo84, with its lowest 42 atoms held, in a cell of 1.20 nm² by 25 Å, with a dipole correction. Its k-mesh is 2×2 shifted for structures and 3×3 shifted for energies, which are extrapolated from a Gaussian smearing of 0.2 eV. Each energy had a search for lower electronic states. rev-vdW-DF2's also tested for a magnet, and the other methods have spin only where it found one. Wavenumbers are with the slab held still, so by the reduced mass the stretch of a bond to one of its atoms is too low, by up to about half where that atom is much the lighter. Reactants and products are each at their lowest found, and apart, from runs that aren't among those timed here. Atoms count as bonded within 1.22 times the sum of their covalent radii plus 0.1 Å, and hollows of different stacking aren't told apart.", "search": "The learned potential PET-MAD began 18 scans and 40 guesses with the bonds half made, and refined the lowest, which it also tried at 24 other places. Another learned potential climbed from 32 copies of the lowest tops. DFT tried 1 of the lowest paths, and a lower one may exist. Moves between sites and conformers are taken to be faster than the step. One calculator jumped between all these structures, which is the likely cause of any warning on its trajectory's energy.", "known_errors": ["Against 15 barriers of small molecules on Ru, Rh, Ir and NiAl, derived from measurements (three are those of functionals that match molecular beams, one of them RPBE), the mean absolute error was 0.41 eV (46% of the mean size) in rev-vdW-DF2, 0.50 (55%) in r²SCAN+rVV10, 0.35 (39%) in optB88-vdW and 0.16 (18%) in RPBE. On average rev-vdW-DF2 put the 7 from the gas 0.56 eV (77%) too low, the 5 splittings on the surface 0.29 eV (31%) too low and the 3 recombinations 0.28 eV (22%) too high. In rev-vdW-DF2, 29 differences between them of over 0.2 eV (0.87 on average) were 58% off, and 86% had the right sign. So rev-vdW-DF2 missed our pass mark (0.2 eV and 25%, with differences under 50% off and 85% right in sign). RPBE met it. Trends between faces are barely tested. No measured case had a halogen, a precursor or a large ligand, or was on Mo or a silicide.", "A random 162 steps were searched again on PET-MAD alone, about three times as hard and from another seed. In rev-vdW-DF2 its top was over 0.1 eV lower (about 14% of a typical barrier) in 24, and that much higher in 11. Only 10 of the lower ones were converged saddles that lead to the products, and those were at most 0.5 eV lower.", "As a test of the program alone, VASP made r²SCAN+rVV10 single points on the same structures for 1099 steps of smaller fragments without spin. Its barriers differed from our DFT code's by a mean 0.004 eV (0.6% of their mean size), and by at most 0.03."], "outcome": "The top is a saddle that was converged on DFT's forces, with a negative curvature along its mode. DFT relaxations from its two sides gave the structures before and after it. Those could stop at 0.05 eV/Å, so either may be a shelf and no true minimum.", "top_above_the_reactants_eV": {"rev-vdW-DF2": 0.73, "r²SCAN+rVV10": 0.76, "optB88-vdW": 0.68, "RPBE": 0.64, "range": "0.12 eV, 17% of their mean size (0.08 eV without RPBE)"}, "reaction_energy_eV": {"rev-vdW-DF2": 0.52, "r²SCAN+rVV10": 0.6, "optB88-vdW": 0.5, "RPBE": 0.43, "range": "0.17 eV, 33% of their mean size (0.10 eV without RPBE)", "signs": "agree"}, "rates": {"about": "By transition-state theory, at kT/h over the highest in free energy of the top and the two sides, with no tunnelling, diffusion or count of equivalent paths. Where two fragments meet, a constant is per site, and is to be multiplied by both coverages. The adsorbate's atoms vibrate harmonically on a rigid slab, with imaginary modes and those under 50 cm⁻¹ raised to that, which understates the entropy of what is loosely bound.", "°C": [200, 300, 400], "forward": {"rev-vdW-DF2_zero_point_change_to_the_top_eV": -0.05, "rev-vdW-DF2_prefactor_over_the_top_at_300_°C_per_s": "1.3e+13", "log10_rate_constant_per_s": {"rev-vdW-DF2": [5.8, 7.2, 8.1], "r²SCAN+rVV10": [5.5, 6.9, 7.9], "optB88-vdW": [6.3, 7.6, 8.4], "RPBE": [6.7, 7.9, 8.7], "range": [1.2, 1.0, 0.8], "range_without_RPBE": [0.8, 0.7, 0.5]}}, "backward": {"rev-vdW-DF2_zero_point_change_to_the_top_eV": 0.01, "rev-vdW-DF2_prefactor_over_the_top_at_300_°C_per_s": "3.8e+12", "log10_rate_constant_per_s": {"rev-vdW-DF2": [10.3, 10.7, 11.0], "r²SCAN+rVV10": [10.8, 11.1, 11.3], "optB88-vdW": [10.6, 10.9, 11.2], "RPBE": [10.3, 10.7, 11.0], "range": [0.5, 0.4, 0.3], "range_without_RPBE": [0.5, 0.4, 0.3]}}}, "in_rev-vdW-DF2": {"apart": {"CCCHCHCCO*": "C to 4 Mo (×4); C to 1 Mo (×2); O to 1 Mo", "CCHCHCC*": "C to 4 Mo (×3); C to 1 Mo (×2)", "CO*": "C to 4 Mo; O to 1 Mo"}, "along_the_path": {"before": {"eV_against_the_top_on_the_structures_mesh": -0.73, "parting_C7–C8_Å": 1.48, "bonded": "C to 4 Mo (×4); C to 1 Mo (×2); O to 1 Mo"}, "top": {"eV_against_the_top_on_the_structures_mesh": 0.0, "parting_C7–C8_Å": 2.5, "bonded": "C to 4 Mo (×3); C to 1 Mo (×2); C to 3 Mo; O to 1 Mo"}, "after": {"eV_against_the_top_on_the_structures_mesh": -0.42, "parting_C7–C8_Å": 4.65, "bonded": "C to 4 Mo (×4); C to 1 Mo (×2); O to 1 Mo"}}, "at_the_top": {"bonds_to_the_slab_Å": {"C1–Mo(s)": [2.17, 2.2, 2.25, 2.25], "C2–Mo(s)": [2.28, 2.3, 2.46, 2.59], "C3–Mo(s)": [2.35], "C5–Mo(s)": [2.28], "C7–Mo(s)": [2.07, 2.17, 2.29, 2.35], "C8–Mo(s)": [2.06, 2.27, 2.42], "O9–Mo(s)": [2.21]}, "own_bonds_Å": {"C1–C2": 1.44, "C2–C3": 1.45, "C3–H4": 1.09, "C3–C5": 1.43, "C5–H6": 1.1, "C5–C7": 1.44, "C8–O9": 1.24}, "bader_charge_e": -3.23, "bader_charges_e": {"C1": -0.89, "C2": -0.49, "C3": -0.13, "H4": 0.05, "C5": -0.14, "H6": 0.07, "C7": -0.83, "C8": 0.26, "O9": -1.12}, "work_function_eV": {"clean": 4.27, "with_it": 4.34}, "d_band_centre_of_the_bonded_atoms_when_clean_eV": -0.17, "largest_move_of_a_slab_atom_Å": 0.24, "wavenumbers_cm-1": "38 197 229 258 274 290 315 363 369 385 409 416 454 511 558 713 763 822 916 1045 1098 1188 1287 1313 1449 3036 3050", "structure_Å": "C1 0.00 0.00 0.52; C2 1.03 -0.98 0.79; C3 2.02 -1.01 1.85; H4 1.95 -0.30 2.69; C5 3.04 -2.00 1.81; H6 3.75 -2.11 2.64; C7 3.10 -2.81 0.62; C8 4.93 -4.46 1.02; O9 5.50 -3.85 1.93; Mo(s) 0.94 -0.11 -1.52; Mo(s) -1.76 0.35 -0.69; Mo(s) -0.84 -2.03 0.03; Mo(s) 0.09 2.15 0.06; Mo(s) 1.57 -2.59 -0.77; Mo(s) 3.48 -0.62 0.06; Mo(s) 4.27 -3.00 -1.41; Mo(s) 2.73 -4.89 0.11; Mo(s) 5.15 -5.57 -0.70; Mo(s) 6.77 -3.45 0.16"}}, "doubts": ["Some of these results are doubtful; see the notes after them."], "notes_on_the_results": {"doubts": ["On a rigid slab the saddle has no imaginary mode, so its lowest one is left out of the rates.", "The minimum just after the top lies 0.22 eV below the products apart, so the way back from there is that much higher."]}, "run_times": ["a search for a fragment's poses with the learned potential PET-MAD (93 atoms): 597 s on 16 vCPUs (AMD EPYC).", "a search for a step's saddles with the learned potential PET-MAD (93 atoms): 670 s on 16 vCPUs (Intel Xeon).", "rev-vdW-DF2 search for a saddle and its ends in our DFT code, with the learned potential PET-MAD choosing the steps (93 atoms): 2,279 s on 16 vCPUs (Intel Xeon).", "rev-vdW-DF2 relaxation of a slab in our DFT code (84 atoms): 71 s on 16 vCPUs (Intel Xeon).", "rev-vdW-DF2 single point on a slab in our DFT code, with a search for lower electronic states, 3 runs (84 to 93 atoms): 55 to 929 s each on 16 vCPUs (AMD EPYC, Intel Xeon).", "r²SCAN+rVV10 single point on a slab in our DFT code, with a search for lower electronic states, 2 runs (84 to 93 atoms): 183 to 350 s each on 16 vCPUs (AMD EPYC, Intel Xeon).", "optB88-vdW single point on a slab in our DFT code, with a search for lower electronic states, 2 runs (84 to 93 atoms): 81 to 248 s each on 16 vCPUs (Intel Xeon).", "RPBE single point on a slab in our DFT code, with a search for lower electronic states, 2 runs (84 to 93 atoms): 88 to 168 s each on 16 vCPUs (Intel Xeon).", "searches for saddles and their ends with a learned potential, and not DFT (93 atoms): 29 s on one shared H100.", "rev-vdW-DF2 force constants of an adsorbate by finite differences in our DFT code, 2 runs (93 atoms): 569 to 1,155 s each on 16 vCPUs (Intel Xeon)."]}